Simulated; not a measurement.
{"formula": "Mg2ZnIn3", "space_group": "Cm", "property": "electric field gradients and quadrupole couplings", "method": {"name": "r²SCAN", "program": "dft", "known_error": "In our tests on 74 crystals, 83 quadrupole couplings of various elements lay typically 10% from the measured ones, and within 25% four times in five, though small ones can be far off."}, "notes": ["The gradients are for atoms at rest. Vzz is the tensor's principal value of largest size. A coupling is the size of eQVzz/h, for the isotope's tabulated quadrupole moment Q (Stone, IAEA, INDC(NDS)-0833, 2021). A site's number counts its element's sites in the structure's order.", "Spin–orbit coupling is left out, which can move the gradients at and beside In. In our tests it moved some heavy elements' by next to nothing, and Bi's in Bi₂Se₃ by over half."], "caution": "Some of these results are doubtful; see the notes after them.", "values": {"sites": {"Mg1": {"Vzz_1e21_V_per_m2": 0.85, "asymmetry": 0.24, "isotope": "25Mg", "quadrupole_coupling_size_MHz": 4.1, "highest_NQR_line_MHz": 1.22}, "Mg2": {"Vzz_1e21_V_per_m2": 0.66, "asymmetry": 0.11, "isotope": "25Mg", "quadrupole_coupling_size_MHz": 3.19, "highest_NQR_line_MHz": 0.955}, "Zn": {"Vzz_1e21_V_per_m2": 2.84, "asymmetry": 0.33, "isotope": "67Zn", "quadrupole_coupling_size_MHz": 8.39, "highest_NQR_line_MHz": 2.46}, "In1": {"Vzz_1e21_V_per_m2": 5.93, "asymmetry": 0.91, "Vzz_axis": "at 43° to its shortest bond (to Zn)", "isotope": "115In", "quadrupole_coupling_size_MHz": 111, "highest_NQR_line_MHz": 17.1}, "In2": {"Vzz_1e21_V_per_m2": 6.77, "asymmetry": 0.23, "Vzz_axis": "at 81° to its shortest bond (to Zn)", "isotope": "115In", "quadrupole_coupling_size_MHz": 126, "highest_NQR_line_MHz": 21.0}, "In3": {"Vzz_1e21_V_per_m2": 5.97, "asymmetry": 0.76, "Vzz_axis": "at 89° to its shortest bond (to Zn)", "isotope": "115In", "quadrupole_coupling_size_MHz": 111, "highest_NQR_line_MHz": 17.7}}}, "structure": {"cell": {"a": 10.538, "b": 4.473, "c": 6.409, "beta": 117.56}, "sites": [["Mg", "2a", 0, 0, 0], ["Mg", "2a", 0.048, 0, 0.5479], ["Zn", "2a", 0.3815, 0, 0.6498], ["In", "2a", 0.375, 0, 0.1808], ["In", "2a", 0.677, 0, 0.9217], ["In", "2a", 0.7158, 0, 0.4414]], "relaxed_in": "r²SCAN", "starting_structure": "a guess, made by putting other elements into a structure that a learned potential had relaxed, and scaling its cell"}, "ground_state": {"method": "r²SCAN", "program": "dft", "energy_above_hull_meV_per_atom": 84, "magnetic_order": "none"}, "notes_on_the_results": {"notes": ["By Löwdin's projections, In1's p orbital along the axis of Vzz holds 0.80 electrons, and the two across it 0.86 each on average; In2's p orbital along the axis of Vzz holds 0.79 electrons, and the two across it 0.96 each on average; In3's p orbital along the axis of Vzz holds 0.73 electrons, and the two across it 0.98 each on average. These counts move charge from anions to cations, so they compare only between sites with like neighbours, and to about 0.03 electron. In our tests such counts followed large changes of a gradient, but not always those of about 10%.", "At Mg1, Mg2 and Zn, a coarser mesh of k-points may change the gradient by up to a quarter, or by 0.04 × 10²¹ V/m² where it is small.", "Where the asymmetry is near 1, Vzz's sign and axis say little.", "The remaining notes are on the crystal's structure and ground state.", "The crystal's relaxation moved far from the starting structure."]}, "run_times": {"this_property": ["r²SCAN single point with electric field gradients, 2 runs (6 atoms): 20 s (1,470 k-points) and 26 s (3,024 k-points) on 16 vCPUs (AMD EPYC).", "r²SCAN single point (6 atoms, 720 k-points): 51 s on 4 vCPUs (AMD EPYC).", "Together these used 16 vCPU-minutes."]}}